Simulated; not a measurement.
{"formula": "Ba2Au6GaSi2", "space_group": "R-3m", "property": "electric field gradients and quadrupole couplings", "method": {"name": "r²SCAN", "program": "dft", "known_error": "These runs use's own PAW data, which differ from the ground state's."}, "notes": ["The gradients are for atoms at rest. Vzz is the tensor's principal value of largest size. A coupling is the size of eQVzz/h, for the isotope's tabulated quadrupole moment Q (Stone, IAEA, INDC(NDS)-0833, 2021).", "Spin–orbit coupling is left out, which can move the gradients at and beside Au. In our tests it moved some heavy elements' by next to nothing, and Bi's in Bi₂Se₃ by over half."], "caution": "Some of these results are doubtful; see the notes after them.", "values": {"sites": {"Ba": {"Vzz_1e21_V_per_m2": -1.77, "asymmetry": 0.0, "isotope": "137Ba", "quadrupole_coupling_size_MHz": 10.1, "highest_NQR_line_MHz": 5.06}, "Au": {"Vzz_1e21_V_per_m2": -37.5, "asymmetry": 0.21, "Vzz_axis": "towards a neighbouring Si", "isotope": "197Au", "quadrupole_coupling_size_MHz": 496, "highest_NQR_line_MHz": 250}, "Ga": {"Vzz_1e21_V_per_m2": -7.66, "asymmetry": 0.0, "isotope": "69Ga", "quadrupole_coupling_size_MHz": 31.7, "highest_NQR_line_MHz": 15.8}, "Si": {"Vzz_1e21_V_per_m2": 0.54, "asymmetry": 0.0}}}, "structure": {"cell": {"a": 6.924, "c": 19.93}, "sites": [["Ba", "6c", 0, 0, 0.2676], ["Au", "18h", 0.1362, 0.8638, 0.0995], ["Ga", "3a", 0, 0, 0], ["Si", "6c", 0, 0, 0.4407]], "relaxed_in": "r²SCAN", "starting_structure": "a calculated one from the Alexandria database"}, "ground_state": {"method": "r²SCAN", "program": "dft", "energy_above_hull_meV_per_atom": 83, "magnetic_order": "none"}, "notes_on_the_results": {"notes": ["By Löwdin's projections in the DFT code, Au's d orbitals hold 9.65 electrons, and dxy + dx²−y² − (dxz + dyz)/2 − dz² is +0.11, with z along the axis of Vzz. These counts move charge from anions to cations, so they compare only between sites with like neighbours, and to about 0.03 electron. A positive imbalance makes Vzz more positive, but uneven p orbitals, which aren't counted, often outweigh it.", "The gradient at Au is less sure than the known error says. Those of linear gold(I) were 11 to 38% too small, and those of square-planar gold(III) up to 1.9 mm/s off, most of all where the measured one is near zero.", "At Ba, Ga and Si, a coarser mesh of k-points may change the gradient by up to a quarter, or by 0.04 × 10²¹ V/m² where it is small."]}, "run_times": {"this_property": ["r²SCAN single point with electric field gradients (11 atoms, 9×9×9 k-mesh): 1.8 min on 4 vCPUs (Intel Xeon).", "r²SCAN single point with electric field gradients on a coarser k-mesh as a check (11 atoms, 7×7×7 k-mesh): 48 s on 4 vCPUs (Intel Xeon).", "r²SCAN single point (11 atoms, 7×7×7 k-mesh): 42 s on 4 vCPUs (Intel Xeon).", "Together these used 13 vCPU-minutes."]}}